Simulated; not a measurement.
{"formula": "Sc3NiPd2Ga3", "space_group": "P-62m", "property": "orbital make-up of the electronic states", "method": {"name": "r²SCAN, with Löwdin's projections of the states", "program": "our DFT code", "known_error": "In our tests on 61 crystals, our DFT code and VASP agreed within 0.05 eV on a centre and 1 point on a share nine times in ten, but another choice of orbitals often changes a share by 10 to 60% of itself, and typically moves a centre by 0.1 eV, or by 0.3 for an early metal's d and 0.7 for a metal's p."}, "notes": ["Our DFT code projects the states on free atoms' orbitals, made orthogonal by Löwdin's method, and our own script averages over energy, so counts and shares are approximate.", "A shell's centre is the mean energy of the middle 80% of its filled states, over all its element's atoms, and its marks are the means around their 10% and 90% points. Its count includes its share of the bonds, so a formally empty shell has one too.", "Energies are from the Fermi level, and states are counted down to −12 eV, or −17 for Sc 3d, Ga 4s and Ga 4p. A shell may have gaps between its marks, so its centre is a mean and needn't be a level. Weight in a distant band can pull a mark far out, and the centre too.", "Densities of states are of both spins, and are converged to about 5%, except beside narrow peaks and in dips. Those at the Fermi level are averaged over about 0.1 eV, so beside a steep edge they take in its tail.", "The rest of the states lies in shells that aren't named, such as most elements' outer s, or in no orbital, as between the atoms. Most metals' empty p shells aren't projected on, so their neighbours' counts and shares take in part of that weight.", "The d shell of Sc is wide enough to take in part of the neighbours' states, so its weight in the filled states and at the Fermi level can be too high."], "structure": {"cell": {"a": 7.18, "c": 3.335}, "sites": [["Sc", "3f", 0.3963, 0, 0], ["Ni", "1a", 0, 0, 0], ["Pd", "2d", "1/3", "2/3", 0.5], ["Ga", "3g", 0.7437, 0, 0.5]], "relaxed_in": "r²SCAN", "starting_structure": "a calculated one from the Open Quantum Materials Database"}, "values": {"filled_shells": {"Sc 3d": {"electrons_per_atom": 1.8, "centre_eV": -2.17, "lower_mark_eV": -5.4, "upper_mark_eV": -0.2}, "Ni 3d": {"electrons_per_atom": 8.9, "centre_eV": -1.89, "lower_mark_eV": -3.0, "upper_mark_eV": -0.9}, "Pd 4d": {"electrons_per_atom": 9.2, "centre_eV": -3.77, "lower_mark_eV": -4.6, "upper_mark_eV": -2.6}, "Ga 4s": {"electrons_per_atom": 1.2, "centre_eV": -6.47, "lower_mark_eV": -8.6, "upper_mark_eV": -2.2}, "Ga 4p": {"electrons_per_atom": 2.5, "centre_eV": -2.66, "lower_mark_eV": -6.0, "upper_mark_eV": -0.4}}, "states_at_the_fermi_level_per_eV_per_atom": 0.87, "mean_states_per_eV_per_atom_in_ranges_from_the_fermi_level": {"−1.5 to 0 eV": 0.62, "−0.3 to 0 eV": 0.7, "0 to 0.3 eV": 0.57, "0 to 1.5 eV": 0.46}, "shares_at_the_fermi_level_percent": {"Sc 3d": 44, "Ga 4p": 32, "Ni 3d": 10, "Pd 4d": 5, "Ga 4s": 1, "the rest": 10}, "states_at_the_fermi_level_per_eV_per_atom_of_its_element": {"Sc 3d": 1.15, "Ni 3d": 0.75, "Pd 4d": 0.18, "Ga 4s": 0.023, "Ga 4p": 0.83}}, "ground_state": {"method": "r²SCAN", "program": "our DFT code", "energy_above_hull_meV_per_atom": 0, "magnetic_order": "none"}, "notes_on_the_results": {"notes": ["Within 1.5 eV of the Fermi level the density of states, per eV and atom and averaged over about 0.1 eV, is highest (0.89) at −0.05 eV. Within 1.5 eV of the Fermi level it is lowest (0.24) at +0.65 eV."]}, "run_times": {"this_property": ["Our DFT code, r²SCAN single point with density of states (9 atoms, 396 k-points, 2,420-point k-mesh for the density of states): 23 s on 16 vCPUs (AMD EPYC)."]}}